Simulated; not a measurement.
{"material": "amorphous Zn₄₈Sn₃₂Si₂₀ oxide", "family": "amorphous oxide semiconductors", "design": {"base": "Zn", "second": "Sn", "second_percent": 32, "third": "Si", "third_percent": 20, "fourth": null, "fourth_percent": 0}, "nominal_atomic_percent": {"O": 60.32, "Si": 7.94, "Sn": 12.7, "Zn": 19.05}, "method": "One cell of this glass, which learned potentials quenched from the melt and DFT then relaxed. One cell's values scatter about the glass's. Springs kept the hot anions from pairing. So fast a quench leaves more disorder than a real glass has, and the composition may really crystallise or unmix. VASP then calculated the cells in r²SCAN+rVV10 at one k-point, without spin. A cell counts as relaxed if no force is over 0.15 eV/Å. A learned potential proposes how the ions follow a strain or a field, and directions in which it slides are pinned. That can leave one cell's modulus a fifth too high. The moduli are Voigt's averages, an upper bound. Neighbours are counted within 1.32 times the cation's usual distance to its three nearest anions, and their means are over the cations. The mean bond length averages each kind of bond's median. The formation energy is from the elements' crystals and molecules, whose runs had their own cutoff and k-meshes, with no correction. The electrons' responses are plain r²SCAN's. ε∞ is from our DFT code, by perturbation theory on a 3×3×3 mesh, with the cells as VASP had relaxed them. The ions' part of κ is VASP's, with Born charges from a finite field at one k-point. The spectrum is VASP's, of independent electrons on a 3×3×3 mesh, with the empty bands raised by HSE06's shift. Tauc's line is fitted where α is 30,000 to 200,000 per cm, and no gap is given where it ends well below the cells' lowest transitions. The index is at 633 nm, from our DFT code's ε∞, with that spectrum's dispersion.", "check_against_measurements": {"summary": "Against measurements on dense films and bulk glasses of oxides and oxynitrides, this method's mean error, and its root-mean-square error in a change, were: density 1% low and 5% (45 cases); Young's modulus 18% low and 21% (29 cases); index 1% high and 3% (34 cases); dielectric constant κ 3% low and 37% (76 cases); Tauc gap 13% low and 23% (31 cases, and 1 with no value). Over amorphous materials of all sorts, they were 1% high and 2% for 50 bond lengths, and 1% high and 13% for 53 coordination numbers. No formation energy or thermal conductivity was compared. Those cases had ε∞ from VASP's finite field at one k-point, so the index and κ with our DFT code's ε∞ haven't been compared with measurements.", "properties": {"density": {"bar": "met", "least_change_taken_as_resolved": "12%"}, "Young's modulus": {"bar": "missed, with an error in a change of 21% (23% among films), against a bar of 11% and 64% for predicting no change", "least_change_taken_as_resolved": "26%"}, "refractive index": {"bar": "missed, with an error in a change of 4.1% among films, against a bar of 3.5% and 19% for predicting no change", "least_change_taken_as_resolved": "7%"}, "dielectric constant κ": {"bar": "missed, with an error in a change of 37% (45% among films), against a bar of 15% and 90% for predicting no change", "least_change_taken_as_resolved": "57%"}, "mean bond length": {"bar": "missed, with an error in a change of 2.7% among films, against a bar of 2% and 22% for predicting no change", "least_change_taken_as_resolved": "4%"}, "mean coordination number": {"bar": "missed, with an error in a change of 13% (15% among films), against a bar of 10% and 69% for predicting no change", "least_change_taken_as_resolved": "17%"}}}, "atoms_in_the_cell": {"O": 61, "Si": 8, "Sn": 13, "Zn": 19}, "density_g_per_cm3": 5.393, "youngs_modulus_gpa": 105.612, "mean_coordination": 4.75, "mean_bond_length_angstrom": 1.952, "formation_energy_ev_per_atom": -1.961, "static_dielectric_constant": 12.394, "refractive_index": 1.976, "bulk_modulus_gpa": 104.224, "shear_modulus_gpa": 39.671, "electronic_dielectric_constant": 3.754, "hse06_gap_between_levels_at_gamma_ev": 2.726, "failures": [], "structure_from_the_learned_potential": {"cubic_cell_side_angstrom": 10.728, "positions_angstrom": {"O": [[4.246, 7.187, 5.047], [1.769, 6.445, 2.963], [9.876, 7.137, 3.056], [4.366, 6.287, 2.043], [10.331, 1.281, 7.86], [0.616, 1.498, 10.347], [6.343, 2.541, 5.457], [6.902, 2.357, 8.314], [9.368, 1.683, 5.106], [1.786, 5.721, 7.262], [5.515, 7.904, 8.118], [6.329, 8.575, 5.629], [6.434, 9.66, 9.533], [2.615, 8.293, 7.074], [2.201, 3.556, 1.676], [0.988, 3.064, 6.058], [10.415, 4.998, 4.006], [3.639, 8.961, 9.468], [4.578, 0.892, 1.495], [3.332, 1.7, 4.336], [0.203, 7.792, 7.782], [8.546, 9.376, 3.96], [6.23, 2.577, 0.052], [2.108, 0.694, 1.898], [5.257, 3.393, 2.698], [4.062, 4.474, 4.8], [7.444, 8.771, 1.367], [9.18, 6.094, 8.544], [8.914, 6.861, 6.13], [7.664, 0.869, 2.123], [6.394, 5.147, 6.257], [3.35, 0.782, 9.586], [4.414, 5.235, 8.045], [3.891, 4.063, 10.222], [1.048, 10.001, 9.095], [0.874, 7.18, 5.268], [4.04, 9.849, 4.848], [10.511, 2.066, 2.124], [2.056, 0.301, 6.49], [4.892, 9.222, 0.747], [1.952, 8.776, 0.876], [7.214, 4.646, 9.384], [7.661, 5.885, 1.115], [10.345, 10.297, 1.643], [8.813, 2.721, 10.398], [0.66, 0.253, 4.012], [9.765, 7.807, 10.699], [8.431, 8.637, 8.069], [5.602, 7.073, 10.496], [7.579, 0.191, 6.446], [7.056, 6.233, 3.614], [9.269, 10.671, 9.871], [4.913, 10.58, 7.22], [5.533, 8.577, 3.144], [9.163, 3.659, 6.94], [7.848, 3.698, 3.31], [0.975, 4.0, 9.432], [10.105, 4.851, 1.054], [6.056, 0.389, 3.99], [4.043, 2.421, 6.967], [2.015, 6.575, 10.167]], "Si": [[4.988, 8.562, 4.691], [9.319, 7.377, 7.585], [7.382, 3.042, 9.718], [0.53, 0.626, 2.44], [10.646, 0.531, 9.266], [0.439, 6.475, 3.864], [5.234, 8.493, 9.725], [1.461, 7.235, 6.792]], "Sn": [[3.188, 10.329, 0.48], [6.102, 10.267, 2.051], [6.65, 9.475, 7.457], [3.538, 2.373, 2.467], [8.008, 0.464, 4.444], [4.884, 1.121, 5.596], [2.63, 5.048, 8.979], [6.089, 4.28, 4.398], [3.013, 10.139, 7.924], [0.521, 3.258, 0.599], [6.171, 7.084, 1.793], [8.847, 5.303, 2.635], [0.822, 8.192, 10.008]], "Zn": [[9.994, 3.554, 5.162], [2.338, 10.497, 4.609], [7.979, 5.076, 7.359], [8.985, 5.818, 10.398], [5.567, 3.56, 7.278], [9.319, 8.82, 2.225], [2.814, 3.326, 5.738], [9.091, 1.046, 0.78], [0.13, 3.375, 7.835], [6.851, 2.673, 1.89], [5.431, 5.26, 9.819], [2.747, 6.943, 1.263], [3.476, 5.921, 3.751], [0.404, 1.147, 5.957], [4.488, 2.257, 9.922], [7.927, 7.712, 4.747], [8.395, 1.841, 7.133], [8.271, 9.035, 10.144], [4.937, 6.559, 6.764]]}}, "structure_relaxed_by_dft": {"cubic_cell_side_angstrom": 10.707, "positions_angstrom": {"O": [[4.236, 7.163, 5.033], [1.763, 6.44, 2.944], [9.844, 7.126, 3.058], [4.359, 6.253, 2.033], [10.322, 1.293, 7.846], [0.636, 1.484, 10.341], [6.333, 2.534, 5.453], [6.893, 2.344, 8.298], [9.348, 1.69, 5.088], [1.786, 5.695, 7.245], [5.512, 7.886, 8.108], [6.319, 8.56, 5.615], [6.416, 9.657, 9.512], [2.637, 8.267, 7.053], [2.177, 3.564, 1.691], [0.976, 3.066, 6.047], [10.402, 4.988, 3.992], [3.619, 8.931, 9.448], [4.563, 0.906, 1.485], [3.32, 1.704, 4.329], [0.22, 7.781, 7.763], [8.519, 9.361, 3.93], [6.238, 2.576, 0.055], [2.1, 0.692, 1.911], [5.252, 3.395, 2.698], [4.053, 4.462, 4.801], [7.419, 8.748, 1.356], [9.194, 6.081, 8.531], [8.902, 6.842, 6.113], [7.646, 0.863, 2.103], [6.377, 5.148, 6.246], [3.345, 0.778, 9.552], [4.407, 5.222, 8.044], [3.886, 4.041, 10.225], [1.051, 9.979, 9.077], [0.878, 7.171, 5.256], [4.031, 9.831, 4.823], [10.476, 2.064, 2.132], [2.048, 0.288, 6.471], [4.869, 9.22, 0.732], [1.942, 8.762, 0.888], [7.21, 4.645, 9.357], [7.634, 5.855, 1.111], [10.325, 10.272, 1.625], [8.826, 2.725, 10.366], [0.633, 0.227, 4.012], [9.743, 7.791, 0.003], [8.42, 8.615, 8.058], [5.592, 7.063, 10.481], [7.58, 0.184, 6.432], [7.046, 6.218, 3.61], [9.248, 10.649, 9.84], [4.904, 10.55, 7.194], [5.516, 8.559, 3.128], [9.135, 3.666, 6.923], [7.842, 3.683, 3.321], [0.972, 3.984, 9.42], [10.078, 4.844, 1.054], [6.04, 0.396, 3.973], [4.033, 2.413, 6.97], [2.014, 6.563, 10.142]], "Si": [[4.977, 8.54, 4.678], [9.317, 7.363, 7.566], [7.385, 3.04, 9.695], [0.517, 0.62, 2.441], [10.632, 0.533, 9.248], [0.438, 6.468, 3.854], [5.215, 8.482, 9.714], [1.473, 7.215, 6.776]], "Sn": [[3.16, 10.322, 0.475], [6.082, 10.251, 2.043], [6.642, 9.458, 7.443], [3.529, 2.389, 2.466], [7.991, 0.466, 4.429], [4.865, 1.121, 5.586], [2.626, 5.028, 8.975], [6.078, 4.275, 4.399], [3.011, 10.115, 7.906], [0.507, 3.251, 0.601], [6.156, 7.063, 1.792], [8.827, 5.288, 2.63], [0.815, 8.174, 9.999]], "Zn": [[9.968, 3.556, 5.142], [2.329, 10.476, 4.587], [7.959, 5.086, 7.346], [8.96, 5.799, 10.374], [5.562, 3.552, 7.273], [9.302, 8.788, 2.189], [2.799, 3.33, 5.75], [9.065, 1.04, 0.771], [0.121, 3.382, 7.823], [6.844, 2.675, 1.893], [5.425, 5.244, 9.812], [2.749, 6.932, 1.256], [3.459, 5.898, 3.739], [0.402, 1.142, 5.943], [4.498, 2.241, 9.896], [7.922, 7.7, 4.732], [8.382, 1.844, 7.104], [8.245, 9.012, 10.129], [4.91, 6.552, 6.76]]}}, "run_times": ["r²SCAN response to a field in our DFT code, 4 runs (98 to 101 atoms): 28 to 33 s each on one H100."]}